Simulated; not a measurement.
{"formula": "La3GdO4Cl4", "space_group": "Pmm2", "property": "magnetic ordering temperature, exchange couplings and magnons", "method": {"name": "r²SCAN fit to collinear orders' energies, with a classical Monte Carlo", "program": "The DFT code and UppASD 6.0.2", "known_error": "Our tests had too few crystals with such spins to give its error."}, "notes": ["These values belong to the calculated collinear order, which may well not be the real one, and another order would have others.", "The couplings are from the energies of collinear orders, with the relaxed crystal held. 14 runs were made, in cells of up to 24 atoms. The k-meshes have 24 to 27 points.", "The Curie–Weiss temperature is much rougher than an ordering temperature, and can have the wrong sign where couplings compete.", "A coupling's neighbours are the number of such pairs that an atom of its first site has, on average.", "With the same couplings, quantum spins S would have mean-field and Curie–Weiss temperatures (S + 1)/S times as large as these classical ones.", "The model leaves out the spins' dipolar energy, which matters where they order at a few kelvin.", "The remaining notes are on the crystal's structure and ground state.", "The gap in r²SCAN is typically 20 to 30% too narrow, by our tests.", "r²SCAN can choose the wrong magnetic order, or give one to a crystal that really has none."], "caution": "Some of these results are doubtful; see the notes after them.", "structure": {"cell": {"a": 4.074, "b": 8.146, "c": 6.911}, "sites": [["La", "1a", 0, 0, 0], ["La", "2h", 0.5, 0.2521, 0.3539], ["Gd", "1b", 0, 0.5, 0.0157], ["O", "1c", 0.5, 0, 0.1777], ["O", "1d", 0.5, 0.5, 0.1731], ["O", "2g", 0, 0.256, 0.1757], ["Cl", "1a", 0, 0, 0.5461], ["Cl", "1b", 0, 0.5, 0.553], ["Cl", "2h", 0.5, 0.2553, 0.8123]], "relaxed_in": "r²SCAN", "starting_structure": "a calculated one from the Materials Project"}, "values": {"neel_temperature_K": 0.51, "mean_field_temperature_K": 1.9, "curie_weiss_temperature_K": -1.6, "model_keeps_the_order": true, "magnon_bandwidth_meV": 0.15, "fastest_magnon_speed_km_per_s": 0.08, "mean_spins_with_what_they_induce_μB": {"Gd": 7.0}, "chief_couplings": [{"pair": "Gd–Gd", "distance_Å": 4.07, "neighbours": 2, "spins": "opposed", "J_meV": -0.22}, {"pair": "Gd–Gd", "distance_Å": 6.91, "neighbours": 2, "spins": "parallel", "J_meV": 0.02}, {"pair": "Gd–Gd", "distance_Å": 8.02, "neighbours": 4, "spins": "opposed", "J_meV": 0.0}]}, "ground_state": {"method": "r²SCAN", "program": "dft", "energy_above_hull_meV_per_atom": 7, "magnetic_order": "antiferromagnetic", "kind_of_order_is_decided_in_this_method": false}, "notes_on_the_results": {"notes": ["They are fitted to E = −Σ J e·e over pairs of unit vectors, so a positive J favours parallel spins. There are 4 couplings, out to 8.1 Å, which take in those of longer bonds. Of the couplings, 1 is too small to tell from none, and taken as none. The fit has no separate term for one bond within that reach, at 8.15 Å, so its coupling is either missing or taken in by others. The fit misses the energies by 0.00 meV per spin, where those energies span 0.49 meV per spin.", "All of one atom's couplings add up to: Gd +0.50 meV. In such a sum each counts as positive where it favours this order. In the model, parallel spins lie 0.45 meV per spin above this order, with the structure held.", "In the model this order is stable against every small turn, so no spiral, canting or other order lies lower.", "In one direction its order has next to no stiffness, since its layers or chains are hardly coupled or since couplings cancel, and a lone layer or chain of such spins never quite orders. So the Monte Carlo's figure is only an estimate: the temperature at which the order spreads across the finite sample that was simulated, or across one of its layers. Whether and where the real crystal orders would depend on its anisotropy and on quantum fluctuations, which are left out.", "The magnons are from linear spin-wave theory without anisotropy. The long waves' speed in the slowest direction couldn't be settled.", "The remaining notes are on the crystal's structure and ground state.", "The magnetic order is undecided, since the lowest states are too close to rank with confidence.", "The gap depends on the order: in r²SCAN and on the same k-points, another state, with a net moment of 7.0 μB per formula unit, has a gap that is 0.11 eV narrower."]}, "run_times": {"this_property": ["r²SCAN single point, 14 runs (24 atoms, spin-polarised): from 31 s to 64 s (both of those: 24 k-points) on 4 vCPUs (Intel Xeon), summing to 12 min.", "UppASD, classical Heisenberg Monte Carlo temperature scan with the model's ground state and spin waves (2 spins and 8 couplings per cell, supercells of some thousands of spins): 20 s on 16 vCPUs (Intel Xeon).", "Together these used 52 vCPU-minutes."]}}